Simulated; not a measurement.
{"formula": "Sr2SnS4", "space_group": "Ama2", "property": "effective masses", "method": {"name": "r²SCAN+rVV10 without spin–orbit coupling or phonons, as the bare bands' conductivity masses, averaged over each edge's carriers at 300 K", "program": "The DFT code and BoltzTraP2 26.3.1", "known_error": "In our tests against HSE06 with spin–orbit coupling, r²SCAN's mean masses were 8% off for the electrons of 12 semiconductors and 13% off for the holes of nine, which were mostly too light."}, "notes": ["A carrier's mass is the harmonic mean over directions.", "The distance to the next band is the least at one k-point, among the states within 0.1 eV of the edge.", "Spin–orbit coupling on its heavy atoms can change the masses markedly.", "Coordinates of k are in the reciprocal axes of the conventional cell.", "The remaining notes are on the crystal's structure and ground state.", "The gap in r²SCAN+rVV10 is typically 20 to 30% too narrow, by our tests."], "structure": {"cell": {"a": 9.985, "b": 10.314, "c": 7.267}, "sites": [["Sr", "4a", 0, 0, 0], ["Sr", "4b", 0.25, 0.1912, 0.4606], ["Sn", "4b", 0.25, 0.2773, 0.9727], ["S", "4b", 0.25, 0.0701, 0.8145], ["S", "4b", 0.25, 0.4396, 0.7381], ["S", "8c", 0.0547, 0.2741, 0.165]], "relaxed_in": "r²SCAN+rVV10", "starting_structure": "a measured one from the Crystallography Open Database"}, "values": {"electron_mass_mₑ": 0.57, "electron_masses_by_direction_mₑ": {"along c": 0.45, "along a": 0.63, "along b": 0.67}, "electron_density_of_states_mass_mₑ": 0.52, "effective_density_of_conduction_states_at_300_K_per_cm3": 9.3e+18, "conduction_bottom_at": "Γ", "distance_to_the_next_conduction_band_eV": 0.25, "hole_mass_mₑ": 2.2, "hole_masses_by_direction_mₑ": {"along a": 1.7, "along b": 2.4, "along c": 2.7}, "hole_density_of_states_mass_mₑ": 5.0, "effective_density_of_valence_states_at_300_K_per_cm3": 2.8e+20, "valence_top_at": "near k = (0.27, 0, 0)", "distance_to_the_next_valence_band_eV": 0.0}, "ground_state": {"method": "r²SCAN+rVV10", "program": "dft", "energy_above_hull_meV_per_atom": 20, "magnetic_order": "none"}, "notes_on_the_results": {"notes": ["The valence band comes within 0.02 eV of its top at Γ too."]}, "run_times": {"this_property": ["r²SCAN+rVV10 single point with band energies, 6 runs (14 atoms, 32 k-points): from 11 s (bands at 32 k-points) to 70 s (bands at 253 k-points) on 16 vCPUs, summing to 4.6 min.", "r²SCAN+rVV10 single point with band energies (14 atoms, 32 k-points, bands at 1 k-point): 18 s on 4 vCPUs (AMD EPYC).", "BoltzTraP2, band interpolation and Boltzmann transport (14 atoms, 8 bands, 562 irreducible k-points): 14 s on 4 vCPUs (Intel Xeon).", "Together these used 75 vCPU-minutes."]}}